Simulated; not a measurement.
{"formula": "Zr2CuAl", "space_group": "Amm2", "property": "Bader charges", "method": {"name": "r²SCAN, with Bader's analysis of the density", "program": "our DFT code", "known_error": "In our tests on over 100 crystals, our DFT code's and VASP's mean charges of an element differed by 0.01 e in the median, and by about 0.3 e at most, in perchlorates, where our DFT code's match a calculation with all the electrons."}, "notes": ["Sites are numbered by element in the order of the structure's list, and are given only where an element's atoms differ by 0.05 e or more.", "A Bader charge is not an oxidation state: in a salt it's usually smaller, and in an alloy it also counts how the atoms share the space.", "Our own script averages the atoms' charges, and gives any maximum of the density on a bond between two like atoms of a non-metal or metalloid to those atoms.", "Electrons between the atoms, as in an electride, count as an atom's unless the density has a maximum there."], "caution": "The crystal's structure or ground state is in some doubt; see the notes after the results.", "values": {"mean_charges_e": {"Zr": 1.09, "Cu": -1.69, "Al": -0.49}, "charges_of_unlike_sites_e": {"Zr1": 1.02, "Zr2": 1.16}, "mean_basin_volumes_Å3": {"Zr": 17.4, "Cu": 21.5, "Al": 18.4}}, "structure": {"cell": {"a": 4.134, "b": 3.378, "c": 10.707}, "sites": [["Zr", "2a", 0, 0, 0], ["Zr", "2b", 0.5, 0, 0.3207], ["Cu", "2a", 0, 0, 0.7298], ["Al", "2b", 0.5, 0, 0.5947]], "relaxed_in": "r²SCAN", "starting_structure": "a calculated one from the Alexandria database"}, "ground_state": {"method": "r²SCAN", "program": "our DFT code", "energy_above_hull_meV_per_atom": 83, "magnetic_order": "none"}, "notes_on_the_results": {"notes": ["The remaining notes are on the crystal's structure and ground state.", "Another structure of this formula, one from Alexandria in space group P4/mmm, lies 19 meV per atom below the crystal."]}, "run_times": {"this_property": ["Our DFT code, r²SCAN single point with Bader charges (4 atoms, 3,000 k-points): 62 s on 4 vCPUs (Intel Xeon)."]}}